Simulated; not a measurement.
{"material": "MgB₂ on H-terminated diamond(001)", "family": "contacts to diamond", "design": {"semiconductor": "diamond", "face": "(001)", "contact": "MgB2", "termination": "H"}, "name": "MgB₂ on H-terminated diamond(001)", "semiconductor": "diamond", "semiconductor_face": "(001)", "contact": "MgB2", "contact_structure": "relaxed from COD 1000026", "contact_space_group": "P6/mmm", "spin": "none, so any magnetic order is left out", "terminating_element": "H", "segregated_element": null, "method": "Periodic cells of alternating semiconductor and contact, each with two interfaces and its own orientation of the contact, which takes the strain. The learned potential PET-MAD chose each cell's endings and arrangement. Our DFT code then relaxed all but the semiconductor's middle in r²SCAN (PAW, 480 eV). The shape in which the cell was searched couldn't hold the diamond's dimers in straight rows, so after its relaxation it was doubled, its dimers were aligned, and the potential and then r²SCAN relaxed it again, on the same k-points. A barrier joins r²SCAN's Fermi level to the bulk's HSE06 band edges through the electrostatic potential in that middle, with spin–orbit coupling in the valence edge. It and the interface energy are means of the cell's two interfaces. The interface energy is against the bulk semiconductor and the strained contact, whose strain energy is the learned potential's, at the chemical potentials given, which are in the middle of any range that is left free, and against the pure element for any added atoms. That with no reservoir has each cell at the potentials that favour it least, of those that the two crystals allow. A relaxation has settled once its forces are under 0.12 eV/Å and the next step promises under 0.03 eV, or once they are under 0.35 eV/Å and two steps have gained under 0.03 eV.", "check_against_measurements": {"summary": "This method failed its comparison with measurements on such contacts. Against published hole barriers of 38 contacts on bare or terminated diamond, it was 0.62 eV off (root mean square), and 0.31 eV too high on average. The difference between two contacts or terminations was 0.66 eV off, which ties with the 0.67 eV of predicting none. Compounds and interface energies are unchecked. That comparison came before terminated faces were made to keep their order, and a rerun of most of those cases was no better. The calculated gap is 5.30 eV, against a measured 5.47 (as quoted by Baumann and Nemanich, Journal of Applied Physics 83, 2072, 1998). So these values are this method's, and aren't known to be a real contact's.", "properties": {}}, "notes": ["with one cell, the barrier is that of the arrangement found, and another search could give a different one", "every interface is clean and at 0 K; the search lets the outer 3 to 4 Å of each crystal mix, which for a reactive metal can take up most or all of the contact, as that may be only 11 Å thick", "the search is short and can miss the lowest arrangement, and the barriers have no image lowering or band bending", "the k-mesh is shifted to leave out the zone's centre, so states at a band's very edge aren't sampled; a negative barrier means that the Fermi level lies in the band, and its size is rough", "VASP supplied the band edges' small steps from the k-mesh to the true extrema, and the spin–orbit shift", "each face has one terminating atom for each of its outer atoms, and the search favoured arrangements that keep that layer on it under the contact"], "caution": "Some of these results are doubtful; see the notes after them.", "electron_barrier_eV": 4.91, "hole_barrier_eV": 0.39, "hse06_band_gap_eV": 5.3, "interface_energy_J_per_m2": 1.86, "interface_energy_with_no_reservoir_J_per_m2": 2.15, "values_are": "means over the cells", "cells_without_a_result": 0, "barrier_standard_error_eV": 0.14, "barrier_standard_error_is": "from the 0.14 eV by which such a contact's cells usually scatter", "chemical_potentials_against_the_elements_eV": {"C": 0.0, "Mg": -0.27, "B": -0.14}, "cells": [{"contact_face": "(0001)", "contact_strains_percent": [-1.6, -5.3], "area_angstrom2": 76.1, "formula": "C264H24B80Mg50", "electron_barrier_eV": 4.91, "hole_barrier_eV": 0.39, "interface_energy_J_per_m2": 1.86, "k_mesh": [6, 2, 1], "largest_force_eV_per_angstrom": 0.258, "relaxation_settled": true, "thickest_mixed_layer_angstrom": 0.0, "contact_atoms": 130, "contact_atoms_over_3.6_angstrom_from_the_semiconductors": 130, "structure_from_the_learned_potential": {"lattice_angstrom": [[-5.035, 0.0, 0.0], [-5.035, -15.106, 0.0], [1.681, -0.267, 41.323]], "species": ["B", "B", "B", "B", "B", "B", "B", "B", "B", "B", "Mg", "Mg", "Mg", "Mg", "Mg", "H", "H", "H", "H", "H", "H", "C", "C", "C", "C", "C", "C", "C", "C", "C", "C", "C", "C", "C", "C", "C", "C", "C", "C", "C", "C", "C", "C", "C", "C", "C", "C", "C", "C", "C", "C", "C", "C", "C", "C", "C", "C", "C", "C", "C", "C", "C", "C", "C", "C", "C", "C", "C", "C", "C", "C", "C", "C", "C", "C", "C", "C", "C", "C", "C", "C", "C", "C", "C", "C", "C", "C", "C", "C", "C", "C", "C", "C", "C", "C", "C", "C", "C", "C", "C", "C", "C", "C", "C", "C", "C", "C", "C", "C", "C", "C", "C", "C", "C", "C", "C", "C", "C", "C", "C", "C", "C", "C", "C", "C", "C", "C", "C", "C", "C", "C", "C", "C", "C", "C", "C", "C", "C", "C", "C", "C", "C", "C", "C", "C", "C", "C", "C", "C", "C", "C", "C", "C", "H", "H", "H", "H", "H", "H", "Mg", "Mg", "Mg", "Mg", "Mg", "B", "B", "B", "B", "B", "B", "B", "B", "B", "B", "Mg", "Mg", "Mg", "Mg", "Mg", "B", "B", "B", "B", "B", "B", "B", "B", "B", "B", "Mg", "Mg", "Mg", "Mg", "Mg", "B", "B", "B", "B", "B", "B", "B", "B", "B", "B", "Mg", "Mg", "Mg", "Mg", "Mg", "B", "B", "B", "B", "B", "B", "B", "B", "B", "B", "Mg", "Mg", "Mg", "Mg", "Mg", "H", "H", "H", "H", "H", "H", "C", "C", "C", "C", "C", "C", "C", "C", "C", "C", "C", "C", "C", "C", "C", "C", "C", "C", "C", "C", "C", "C", "C", "C", "C", "C", "C", "C", "C", "C", "C", "C", "C", "C", "C", "C", "C", "C", "C", "C", "C", "C", "C", "C", "C", "C", "C", "C", "C", "C", "C", "C", "C", "C", "C", "C", "C", "C", "C", "C", "C", "C", "C", "C", "C", "C", "C", "C", "C", "C", "C", "C", "C", "C", "C", "C", "C", "C", "C", "C", "C", "C", "C", "C", "C", "C", "C", "C", "C", "C", "C", "C", "C", "C", "C", "C", "C", "C", "C", "C", "C", "C", "C", "C", "C", "C", "C", "C", "C", "C", "C", "C", "C", "C", "C", "C", "C", "C", "C", "C", "C", "C", "C", "C", "C", "C", "C", "C", "C", "C", "C", "C", "H", "H", "H", "H", "H", "H", "Mg", "Mg", "Mg", "Mg", "Mg", "B", "B", "B", "B", "B", "B", "B", "B", "B", "B", "Mg", "Mg", "Mg", "Mg", "Mg", "B", "B", "B", "B", "B", "B", "B", "B", "B", "B", "Mg", "Mg", "Mg", "Mg", "Mg", "B", "B", "B", "B", "B", "B", "B", "B", "B", "B", "Mg", "Mg", "Mg", "Mg", "Mg"], "cartesian_positions_angstrom": [[-5.533, -3.76, -15.049], [-2.187, -3.759, -15.049], [-3.016, -5.271, -15.048], [-4.705, -5.27, -15.047], [-3.016, -2.249, -15.048], [-4.705, -2.248, -15.048], [-5.533, -6.782, -15.047], [-0.498, -0.739, -15.047], [-7.223, -6.781, -15.047], [-2.187, -0.738, -15.047], [-3.86, -3.76, -13.325], [-1.342, -2.251, -13.321], [-6.378, -5.271, -13.321], [-3.86, -6.783, -13.316], [-3.86, -0.738, -13.318], [-3.763, -6.293, -9.818], [-6.315, -6.291, -9.826], [-1.299, -1.256, -9.828], [-3.753, -3.774, -9.814], [-6.318, -3.778, -9.821], [-3.747, -1.252, -9.828], [-6.749, -6.29, -8.822], [-3.328, -6.29, -8.814], [-1.71, -1.257, -8.815], [-3.324, -3.771, -8.809], [-6.749, -3.773, -8.818], [-3.332, -1.255, -8.818], [-3.684, -5.03, -8.008], [-6.393, -5.031, -8.014], [-1.357, -2.519, -8.007], [-3.688, -2.515, -8.008], [-6.391, -7.548, -8.014], [-1.356, 0.003, -8.006], [-2.522, -2.514, -7.019], [-2.52, -0.003, -7.019], [-5.041, -5.029, -7.198], [-2.519, -5.036, -7.022], [-2.52, -7.55, -7.026], [-5.04, -2.52, -7.196], [-2.519, -1.258, -6.173], [-5.041, -6.297, -6.28], [-2.523, -3.775, -6.167], [-2.524, -6.295, -6.172], [-5.04, -3.779, -6.268], [-5.036, -1.257, -6.279], [-6.289, -6.295, -5.336], [-3.792, -1.259, -5.335], [-3.794, -6.294, -5.334], [-1.246, -1.259, -5.335], [-1.252, -3.777, -5.332], [-3.794, -3.776, -5.331], [-1.248, -0.0, -4.446], [-6.281, -7.552, -4.447], [-3.787, -2.518, -4.446], [-1.248, -2.518, -4.446], [-6.283, -5.037, -4.448], [-3.788, -5.037, -4.447], [-5.036, -5.036, -3.561], [-5.036, -2.518, -3.561], [-2.518, -5.036, -3.561], [-2.518, -2.518, -3.561], [-2.518, 0.0, -3.561], [0.0, 0.0, -3.561], [-5.036, -3.777, -2.67], [-5.036, -1.259, -2.67], [-2.518, -3.777, -2.67], [-2.518, -1.259, -2.67], [-5.036, -6.294, -2.67], [-2.518, -6.294, -2.67], [-3.777, -6.294, -1.78], [-3.777, -3.777, -1.78], [-6.294, -6.294, -1.78], [-6.294, -3.777, -1.78], [-1.259, -1.259, -1.78], [-3.777, -1.259, -1.78], [-3.777, -5.036, -0.89], [-3.777, -2.518, -0.89], [-6.294, -5.036, -0.89], [-1.259, -2.518, -0.89], [-1.259, 0.0, -0.89], [-3.777, 0.0, -0.89], [-2.518, -7.553, 0.0], [-2.518, -5.036, 0.0], [-5.036, -7.553, 0.0], [-5.036, -5.036, 0.0], [-5.036, -2.518, 0.0], [-2.518, -2.518, 0.0], [-2.518, -6.294, 0.89], [-2.518, -3.777, 0.89], [-5.036, -6.294, 0.89], [-5.036, -3.777, 0.89], [-5.036, -1.259, 0.89], [-2.518, -1.259, 0.89], [-3.777, -1.259, 1.78], [-6.294, -6.294, 1.78], [-1.259, -1.259, 1.78], [-3.777, -6.294, 1.78], [-3.777, -3.777, 1.78], [-1.259, -3.777, 1.78], [-6.294, -7.553, 2.67], [-6.294, -5.036, 2.67], [-3.777, -7.553, 2.67], [-3.777, -5.036, 2.67], [-3.777, -2.518, 2.67], [-1.259, -2.518, 2.67], [-2.518, -2.518, 3.561], [-5.036, -7.553, 3.561], [-5.036, -2.518, 3.561], [-2.518, -7.553, 3.561], [-2.518, -5.036, 3.561], [-5.036, -5.036, 3.561], [-2.518, -1.259, 4.442], [-5.036, -6.295, 4.456], [-2.516, -3.777, 4.446], [-5.035, -3.774, 4.45], [-5.038, -1.257, 4.448], [-2.518, -6.296, 4.451], [-3.765, -1.261, 5.335], [-3.764, -3.778, 5.336], [-1.272, -1.263, 5.338], [-3.763, -6.295, 5.34], [-6.308, -6.295, 5.34], [-1.27, -3.778, 5.338], [-3.765, -5.035, 6.223], [-6.309, -5.036, 6.223], [-1.272, -2.522, 6.227], [-3.768, -2.52, 6.224], [-3.762, -0.002, 6.224], [-1.278, -0.001, 6.224], [-7.555, -7.554, 7.167], [-2.52, -5.033, 7.163], [-5.036, -2.515, 7.061], [-5.037, -5.036, 7.057], [-2.521, -2.518, 7.164], [-5.036, -7.553, 7.058], [-2.521, -6.294, 8.083], [-5.034, -1.257, 7.911], [-5.034, -3.774, 7.91], [-2.518, -3.783, 8.083], [-2.522, -1.262, 8.086], [-5.038, -6.297, 7.907], [-3.871, -1.259, 8.904], [-1.163, -3.779, 8.897], [-3.874, -6.293, 8.894], [-3.872, -3.778, 8.899], [-6.205, -6.294, 8.894], [-1.169, -1.26, 8.896], [-4.232, -5.035, 9.704], [-5.844, -7.551, 9.705], [-4.225, -7.551, 9.706], [-0.806, -5.038, 9.701], [-4.227, -2.52, 9.713], [-5.843, -2.519, 9.707], [-3.802, -5.025, 10.709], [-1.244, 0.007, 10.716], [-6.259, -7.548, 10.716], [-6.273, -5.032, 10.706], [-3.792, -2.52, 10.718], [-1.241, -2.518, 10.711], [-2.186, -1.0, 14.075], [-4.7, -5.532, 14.08], [-2.186, -4.02, 14.075], [-7.218, -7.042, 14.079], [-4.702, -2.51, 14.085], [-5.547, -1.0, 15.8], [-3.028, -5.532, 15.801], [-3.857, -7.043, 15.802], [-5.546, -7.042, 15.801], [-6.375, -5.532, 15.801], [-5.547, -4.021, 15.801], [-1.34, -2.511, 15.801], [-3.029, -2.51, 15.802], [-3.857, -1.0, 15.802], [-3.857, -4.022, 15.802], [-4.703, -2.508, 17.561], [-2.185, -0.997, 17.56], [-7.22, -7.039, 17.561], [-4.703, -5.529, 17.561], [-2.185, -4.018, 17.56], [-5.545, -1.0, 19.292], [-5.545, -7.042, 19.292], [-3.027, -5.532, 19.292], [-5.545, -4.021, 19.292], [-3.027, -2.51, 19.292], [-3.857, -1.001, 19.292], [-3.857, -7.043, 19.292], [-6.375, -5.533, 19.292], [-3.857, -4.022, 19.292], [-1.34, -2.511, 19.292], [-4.702, -2.51, 21.041], [-2.184, -0.999, 21.041], [-7.22, -7.042, 21.042], [-4.702, -5.531, 21.041], [-2.184, -4.02, 21.041], [-5.543, -1.002, 22.783], [-5.543, -7.045, 22.783], [-3.026, -5.534, 22.783], [-5.543, -4.024, 22.782], [-3.026, -2.513, 22.782], [-3.856, -1.003, 22.783], [-3.856, -7.046, 22.783], [-6.373, -5.535, 22.783], [-3.856, -4.025, 22.783], [-1.338, -2.514, 22.783], [-4.7, -2.512, 24.52], [-2.182, -1.001, 24.52], [-7.217, -7.044, 24.521], [-4.7, -5.534, 24.52], [-2.182, -4.023, 24.52], [-8.051, -11.314, -15.049], [-4.705, -11.312, -15.049], [-5.533, -12.824, -15.047], [-7.222, -12.824, -15.047], [-5.533, -9.803, -15.048], [-7.222, -9.802, -15.048], [-8.051, -14.335, -15.047], [-3.015, -8.292, -15.047], [-9.74, -14.334, -15.047], [-4.705, -8.291, -15.047], [-6.378, -11.314, -13.325], [-3.86, -9.804, -13.321], [-8.896, -12.824, -13.321], [-6.377, -14.337, -13.316], [-6.377, -8.291, -13.318], [-6.319, -13.847, -9.818], [-8.789, -13.846, -9.82], [-3.763, -8.809, -9.823], [-6.309, -11.33, -9.821], [-8.793, -11.33, -9.823], [-6.312, -8.808, -9.822], [-8.359, -13.848, -8.814], [-6.749, -13.848, -8.813], [-3.329, -8.81, -8.819], [-6.744, -11.33, -8.817], [-8.359, -11.33, -8.819], [-6.747, -8.81, -8.819], [-6.392, -12.59, -8.009], [-8.717, -12.589, -8.012], [-3.684, -10.072, -8.012], [-6.388, -10.069, -8.012], [-8.721, -15.101, -8.007], [-3.687, -7.551, -8.011], [-5.036, -10.068, -7.207], [-5.04, -7.554, -7.207], [-7.555, -12.586, -7.022], [-5.036, -12.593, -7.198], [-5.039, -15.101, -7.196], [-7.554, -10.072, -7.025], [-5.036, -8.81, -6.275], [-7.558, -13.847, -6.167], [-5.038, -11.324, -6.279], [-5.04, -13.842, -6.267], [-7.558, -11.329, -6.173], [-7.555, -8.811, -6.179], [-8.828, -13.848, -5.331], [-6.283, -8.812, -5.333], [-6.287, -13.848, -5.331], [-3.79, -8.812, -5.332], [-3.792, -11.33, -5.334], [-6.286, -11.331, -5.336], [-3.79, -7.552, -4.446], [-8.822, -15.106, -4.447], [-6.281, -10.072, -4.447], [-3.789, -10.072, -4.447], [-8.822, -12.588, -4.447], [-6.284, -12.588, -4.447], [-7.553, -12.589, -3.561], [-7.553, -10.071, -3.561], [-5.035, -12.589, -3.561], [-5.035, -10.071, -3.561], [-5.035, -7.553, -3.561], [-2.518, -7.553, -3.561], [-7.553, -11.33, -2.67], [-7.553, -8.812, -2.67], [-5.035, -11.33, -2.67], [-5.035, -8.812, -2.67], [-7.553, -13.848, -2.67], [-5.035, -13.848, -2.67], [-6.294, -13.848, -1.78], [-6.294, -11.33, -1.78], [-8.812, -13.848, -1.78], [-8.812, -11.33, -1.78], [-3.777, -8.812, -1.78], [-6.294, -8.812, -1.78], [-6.294, -12.589, -0.89], [-6.294, -10.071, -0.89], [-8.812, -12.589, -0.89], [-3.777, -10.071, -0.89], [-3.777, -7.553, -0.89], [-6.294, -7.553, -0.89], [-5.035, -15.106, 0.0], [-5.035, -12.589, 0.0], [-7.553, -15.106, 0.0], [-7.553, -12.589, 0.0], [-7.553, -10.071, 0.0], [-5.035, -10.071, 0.0], [-5.035, -13.848, 0.89], [-5.035, -11.33, 0.89], [-7.553, -13.848, 0.89], [-7.553, -11.33, 0.89], [-7.553, -8.812, 0.89], [-5.035, -8.812, 0.89], [-6.294, -8.812, 1.78], [-8.812, -13.848, 1.78], [-3.777, -8.812, 1.78], [-6.294, -13.848, 1.78], [-6.294, -11.33, 1.78], [-3.777, -11.33, 1.78], [-8.812, -15.106, 2.67], [-8.812, -12.589, 2.67], [-6.294, -15.106, 2.67], [-6.294, -12.589, 2.67], [-6.294, -10.071, 2.67], [-3.777, -10.071, 2.67], [-5.035, -10.071, 3.561], [-7.553, -15.106, 3.561], [-7.553, -10.071, 3.561], [-5.035, -15.106, 3.561], [-5.035, -12.589, 3.561], [-7.553, -12.589, 3.561], [-5.034, -8.811, 4.456], [-7.554, -13.848, 4.442], [-5.036, -11.332, 4.45], [-7.555, -11.329, 4.446], [-7.553, -8.811, 4.451], [-5.035, -13.849, 4.448], [-6.307, -8.812, 5.339], [-6.308, -11.331, 5.336], [-3.762, -8.816, 5.34], [-6.307, -13.846, 5.337], [-8.8, -13.847, 5.337], [-3.766, -11.33, 5.337], [-6.311, -12.588, 6.226], [-8.806, -12.588, 6.226], [-3.766, -10.074, 6.226], [-6.31, -10.073, 6.221], [-6.313, -7.554, 6.223], [-3.76, -7.555, 6.222], [-10.073, -15.108, 7.058], [-5.04, -12.594, 7.06], [-7.555, -10.073, 7.164], [-7.559, -12.588, 7.165], [-5.04, -10.072, 7.058], [-7.556, -15.107, 7.167], [-5.042, -13.851, 7.909], [-7.553, -8.812, 8.084], [-7.559, -11.324, 8.085], [-5.042, -11.334, 7.909], [-5.038, -8.809, 7.907], [-7.56, -13.845, 8.085], [-6.203, -8.812, 8.897], [-3.879, -11.327, 8.897], [-6.209, -13.845, 8.898], [-6.205, -11.328, 8.9], [-8.912, -13.846, 8.898], [-3.872, -8.809, 8.893], [-5.85, -12.586, 9.709], [-9.265, -15.106, 9.715], [-5.849, -15.105, 9.71], [-4.235, -12.587, 9.708], [-5.847, -10.07, 9.706], [-9.272, -10.066, 9.7], [-6.286, -12.587, 10.712], [-3.814, -7.547, 10.719], [-8.834, -15.106, 10.72], [-8.838, -12.588, 10.714], [-6.277, -10.08, 10.712], [-3.808, -10.074, 10.705], [-4.702, -8.554, 14.08], [-7.218, -13.085, 14.079], [-4.702, -11.573, 14.08], [-9.736, -14.594, 14.08], [-7.22, -10.064, 14.085], [-8.064, -8.553, 15.802], [-5.546, -13.085, 15.801], [-6.375, -14.596, 15.801], [-8.064, -14.596, 15.801], [-8.892, -13.085, 15.801], [-8.064, -11.575, 15.802], [-3.857, -10.064, 15.803], [-5.546, -10.064, 15.803], [-6.375, -8.553, 15.803], [-6.375, -11.575, 15.803], [-7.22, -10.061, 17.562], [-4.703, -8.55, 17.562], [-9.738, -14.593, 17.561], [-7.22, -13.082, 17.561], [-4.703, -11.572, 17.562], [-8.063, -8.553, 19.292], [-8.063, -14.596, 19.292], [-5.545, -13.085, 19.292], [-8.063, -11.574, 19.292], [-5.545, -10.064, 19.292], [-6.375, -8.554, 19.292], [-6.375, -14.596, 19.292], [-8.893, -13.086, 19.292], [-6.375, -11.575, 19.292], [-3.857, -10.065, 19.293], [-7.22, -10.063, 21.042], [-4.702, -8.552, 21.042], [-9.738, -14.595, 21.042], [-7.22, -13.084, 21.042], [-4.702, -11.574, 21.042], [-8.061, -8.556, 22.783], [-8.061, -14.598, 22.783], [-5.543, -13.088, 22.783], [-8.061, -11.577, 22.783], [-5.543, -10.066, 22.783], [-6.373, -8.556, 22.783], [-6.373, -14.599, 22.783], [-8.891, -13.088, 22.783], [-6.373, -11.578, 22.783], [-3.856, -10.067, 22.783], [-7.217, -10.065, 24.52], [-4.7, -8.554, 24.521], [-9.735, -14.597, 24.52], [-7.217, -13.087, 24.52], [-4.7, -11.576, 24.52]]}, "structure_relaxed_in_r2scan": {"lattice_angstrom": [[-5.035, 0.0, 0.0], [-5.035, -15.106, 0.0], [1.68, -0.264, 41.757]], "species": ["B", "B", "B", "B", "B", "B", "B", "B", "B", "B", "Mg", "Mg", "Mg", "Mg", "Mg", "H", "H", "H", "H", "H", "H", "C", "C", "C", "C", "C", "C", "C", "C", "C", "C", "C", "C", "C", "C", "C", "C", "C", "C", "C", "C", "C", "C", "C", "C", "C", "C", "C", "C", "C", "C", "C", "C", "C", "C", "C", "C", "C", "C", "C", "C", "C", "C", "C", "C", "C", "C", "C", "C", "C", "C", "C", "C", "C", "C", "C", "C", "C", "C", "C", "C", "C", "C", "C", "C", "C", "C", "C", "C", "C", "C", "C", "C", "C", "C", "C", "C", "C", "C", "C", "C", "C", "C", "C", "C", "C", "C", "C", "C", "C", "C", "C", "C", "C", "C", "C", "C", "C", "C", "C", "C", "C", "C", "C", "C", "C", "C", "C", "C", "C", "C", "C", "C", "C", "C", "C", "C", "C", "C", "C", "C", "C", "C", "C", "C", "C", "C", "C", "C", "C", "C", "C", "C", "H", "H", "H", "H", "H", "H", "Mg", "Mg", "Mg", "Mg", "Mg", "B", "B", "B", "B", "B", "B", "B", "B", "B", "B", "Mg", "Mg", "Mg", "Mg", "Mg", "B", "B", "B", "B", "B", "B", "B", "B", "B", "B", "Mg", "Mg", "Mg", "Mg", "Mg", "B", "B", "B", "B", "B", "B", "B", "B", "B", "B", "Mg", "Mg", "Mg", "Mg", "Mg", "B", "B", "B", "B", "B", "B", "B", "B", "B", "B", "Mg", "Mg", "Mg", "Mg", "Mg", "H", "H", "H", "H", "H", "H", "C", "C", "C", "C", "C", "C", "C", "C", "C", "C", "C", "C", "C", "C", "C", "C", "C", "C", "C", "C", "C", "C", "C", "C", "C", "C", "C", "C", "C", "C", "C", "C", "C", "C", "C", "C", "C", "C", "C", "C", "C", "C", "C", "C", "C", "C", "C", "C", "C", "C", "C", "C", "C", "C", "C", "C", "C", "C", "C", "C", "C", "C", "C", "C", "C", "C", "C", "C", "C", "C", "C", "C", "C", "C", "C", "C", "C", "C", "C", "C", "C", "C", "C", "C", "C", "C", "C", "C", "C", "C", "C", "C", "C", "C", "C", "C", "C", "C", "C", "C", "C", "C", "C", "C", "C", "C", "C", "C", "C", "C", "C", "C", "C", "C", "C", "C", "C", "C", "C", "C", "C", "C", "C", "C", "C", "C", "C", "C", "C", "C", "C", "C", "H", "H", "H", "H", "H", "H", "Mg", "Mg", "Mg", "Mg", "Mg", "B", "B", "B", "B", "B", "B", "B", "B", "B", "B", "Mg", "Mg", "Mg", "Mg", "Mg", "B", "B", "B", "B", "B", "B", "B", "B", "B", "B", "Mg", "Mg", "Mg", "Mg", "Mg", "B", "B", "B", "B", "B", "B", "B", "B", "B", "B", "Mg", "Mg", "Mg", "Mg", "Mg"], "cartesian_positions_angstrom": [[-5.51, -3.76, -15.23], [-2.216, -3.756, -15.23], [-2.993, -5.27, -15.23], [-4.734, -5.267, -15.23], [-2.993, -2.249, -15.23], [-4.734, -2.246, -15.23], [-5.51, -6.781, -15.23], [-0.475, -0.739, -15.23], [-7.252, -6.778, -15.23], [-2.216, -0.735, -15.23], [-3.864, -3.758, -13.469], [-1.345, -2.248, -13.469], [-6.381, -5.269, -13.469], [-3.864, -6.779, -13.469], [-3.864, -0.737, -13.469], [-3.744, -6.288, -9.837], [-6.315, -6.289, -9.842], [-1.288, -1.258, -9.838], [-3.753, -3.776, -9.836], [-6.306, -3.775, -9.842], [-3.747, -1.26, -9.833], [-6.737, -6.292, -8.832], [-3.321, -6.291, -8.828], [-1.708, -1.259, -8.829], [-3.322, -3.776, -8.831], [-6.738, -3.775, -8.837], [-3.326, -1.258, -8.824], [-3.684, -5.032, -8.022], [-6.385, -5.031, -8.025], [-1.349, -2.52, -8.023], [-3.684, -2.521, -8.022], [-6.383, -7.551, -8.02], [-1.349, 0.0, -8.022], [-2.516, -2.518, -7.031], [-2.518, -0.001, -7.031], [-5.035, -5.039, -7.216], [-2.516, -5.037, -7.03], [-2.517, -7.552, -7.031], [-5.034, -2.52, -7.214], [-2.516, -1.259, -6.178], [-5.035, -6.294, -6.282], [-2.518, -3.777, -6.178], [-2.517, -6.295, -6.178], [-5.035, -3.78, -6.289], [-5.036, -1.263, -6.284], [-6.282, -6.295, -5.339], [-3.79, -1.26, -5.342], [-3.787, -6.297, -5.34], [-1.245, -1.261, -5.339], [-1.243, -3.778, -5.344], [-3.792, -3.778, -5.343], [-1.246, -0.0, -4.452], [-6.28, -7.554, -4.45], [-3.79, -2.519, -4.453], [-1.246, -2.522, -4.452], [-6.282, -5.035, -4.452], [-3.789, -5.036, -4.453], [-5.036, -5.036, -3.561], [-5.036, -2.518, -3.561], [-2.518, -5.036, -3.561], [-2.518, -2.518, -3.561], [-2.518, 0.0, -3.561], [0.0, 0.0, -3.561], [-5.036, -3.777, -2.67], [-5.036, -1.259, -2.67], [-2.518, -3.777, -2.67], [-2.518, -1.259, -2.67], [-5.036, -6.294, -2.67], [-2.518, -6.294, -2.67], [-3.777, -6.294, -1.78], [-3.777, -3.777, -1.78], [-6.294, -6.294, -1.78], [-6.294, -3.777, -1.78], [-1.259, -1.259, -1.78], [-3.777, -1.259, -1.78], [-3.777, -5.036, -0.89], [-3.777, -2.518, -0.89], [-6.294, -5.036, -0.89], [-1.259, -2.518, -0.89], [-1.259, 0.0, -0.89], [-3.777, 0.0, -0.89], [-2.518, -7.553, 0.0], [-2.518, -5.036, 0.0], [-5.036, -7.553, 0.0], [-5.036, -5.036, 0.0], [-5.036, -2.518, 0.0], [-2.518, -2.518, 0.0], [-2.518, -6.294, 0.89], [-2.518, -3.777, 0.89], [-5.036, -6.294, 0.89], [-5.036, -3.777, 0.89], [-5.036, -1.259, 0.89], [-2.518, -1.259, 0.89], [-3.777, -1.259, 1.78], [-6.294, -6.294, 1.78], [-1.259, -1.259, 1.78], [-3.777, -6.294, 1.78], [-3.777, -3.777, 1.78], [-1.259, -3.777, 1.78], [-6.294, -7.553, 2.67], [-6.294, -5.036, 2.67], [-3.777, -7.553, 2.67], [-3.777, -5.036, 2.67], [-3.777, -2.518, 2.67], [-1.259, -2.518, 2.67], [-2.518, -2.518, 3.561], [-5.036, -7.553, 3.561], [-5.036, -2.518, 3.561], [-2.518, -7.553, 3.561], [-2.518, -5.036, 3.561], [-5.036, -5.036, 3.561], [-2.518, -1.258, 4.448], [-5.038, -6.295, 4.453], [-2.517, -3.777, 4.444], [-5.035, -3.775, 4.455], [-5.034, -1.259, 4.458], [-2.516, -6.294, 4.443], [-3.762, -1.261, 5.345], [-3.762, -3.779, 5.34], [-1.273, -1.262, 5.341], [-3.762, -6.296, 5.334], [-6.309, -6.295, 5.342], [-1.273, -3.779, 5.339], [-3.762, -5.039, 6.229], [-6.312, -5.036, 6.233], [-1.272, -2.521, 6.23], [-3.76, -2.521, 6.232], [-3.76, 0.001, 6.231], [-1.272, -0.002, 6.229], [-7.555, -7.555, 7.176], [-2.521, -5.04, 7.176], [-5.035, -2.523, 7.065], [-5.035, -5.035, 7.065], [-2.516, -2.519, 7.178], [-5.036, -7.554, 7.061], [-2.52, -6.297, 8.102], [-5.034, -1.261, 7.914], [-5.037, -3.779, 7.92], [-2.519, -3.78, 8.103], [-2.516, -1.26, 8.105], [-5.037, -6.296, 7.914], [-3.867, -1.256, 8.908], [-1.169, -3.775, 8.913], [-3.87, -6.292, 8.909], [-3.869, -3.773, 8.912], [-6.204, -6.294, 8.908], [-1.166, -1.255, 8.909], [-4.229, -5.034, 9.716], [-5.841, -7.554, 9.714], [-4.224, -7.551, 9.719], [-0.813, -5.036, 9.718], [-4.224, -2.514, 9.72], [-5.842, -2.514, 9.715], [-3.798, -5.034, 10.722], [-1.238, 0.005, 10.73], [-6.263, -7.555, 10.722], [-6.277, -5.037, 10.724], [-3.796, -2.512, 10.727], [-1.236, -2.513, 10.72], [-2.184, -1.001, 14.157], [-4.701, -5.533, 14.156], [-2.184, -4.022, 14.157], [-7.219, -7.043, 14.157], [-4.701, -2.511, 14.156], [-5.572, -0.999, 15.916], [-3.054, -5.531, 15.916], [-3.83, -7.045, 15.916], [-5.572, -7.042, 15.916], [-6.348, -5.534, 15.916], [-5.572, -4.02, 15.916], [-1.313, -2.513, 15.916], [-3.054, -2.51, 15.916], [-3.83, -1.002, 15.916], [-3.83, -4.024, 15.916], [-4.701, -2.511, 17.703], [-2.183, -1.001, 17.703], [-7.219, -7.043, 17.703], [-4.701, -5.533, 17.703], [-2.183, -4.022, 17.703], [-5.57, -1.002, 19.449], [-5.57, -7.044, 19.449], [-3.052, -5.534, 19.449], [-5.57, -4.023, 19.449], [-3.052, -2.512, 19.449], [-3.832, -1.0, 19.449], [-3.832, -7.042, 19.449], [-6.35, -5.531, 19.449], [-3.832, -4.021, 19.449], [-1.314, -2.51, 19.449], [-4.701, -2.511, 21.219], [-2.183, -1.001, 21.219], [-7.219, -7.043, 21.219], [-4.701, -5.533, 21.219], [-2.183, -4.022, 21.219], [-5.57, -1.002, 22.99], [-5.57, -7.044, 22.99], [-3.052, -5.534, 22.99], [-5.57, -4.023, 22.99], [-3.052, -2.512, 22.99], [-3.832, -1.0, 22.99], [-3.832, -7.042, 22.99], [-6.35, -5.531, 22.99], [-3.832, -4.021, 22.99], [-1.314, -2.51, 22.99], [-4.701, -2.511, 24.737], [-2.183, -1.001, 24.737], [-7.219, -7.043, 24.737], [-4.701, -5.533, 24.737], [-2.183, -4.022, 24.737], [-8.028, -11.313, -15.23], [-4.734, -11.31, -15.23], [-5.51, -12.824, -15.23], [-7.252, -12.82, -15.23], [-5.51, -9.802, -15.23], [-7.252, -9.799, -15.23], [-8.028, -14.334, -15.23], [-2.993, -8.292, -15.23], [-9.77, -14.331, -15.23], [-4.734, -8.288, -15.23], [-6.381, -11.311, -13.469], [-3.864, -9.801, -13.469], [-8.899, -12.822, -13.469], [-6.381, -14.333, -13.469], [-6.381, -8.29, -13.469], [-6.307, -13.848, -9.837], [-8.794, -13.843, -9.834], [-3.758, -8.808, -9.843], [-6.319, -11.332, -9.841], [-8.786, -11.33, -9.837], [-6.316, -8.809, -9.839], [-8.361, -13.843, -8.829], [-6.741, -13.848, -8.833], [-3.331, -8.81, -8.836], [-6.742, -11.328, -8.833], [-8.362, -11.328, -8.829], [-6.744, -8.81, -8.832], [-6.388, -12.588, -8.025], [-8.722, -12.586, -8.02], [-3.688, -10.069, -8.021], [-6.388, -10.07, -8.019], [-8.722, -15.101, -8.022], [-3.685, -7.55, -8.021], [-5.037, -10.077, -7.215], [-5.034, -7.551, -7.213], [-7.553, -12.588, -7.029], [-5.038, -12.585, -7.215], [-5.035, -15.11, -7.212], [-7.557, -10.07, -7.029], [-5.038, -8.815, -6.294], [-7.554, -13.849, -6.178], [-5.038, -11.331, -6.28], [-5.036, -13.847, -6.291], [-7.554, -11.329, -6.179], [-7.552, -8.81, -6.176], [-8.829, -13.849, -5.345], [-6.278, -8.812, -5.342], [-6.279, -13.85, -5.345], [-3.794, -8.813, -5.345], [-3.789, -11.329, -5.339], [-6.286, -11.332, -5.337], [-3.791, -7.557, -4.451], [-8.825, -15.106, -4.453], [-6.281, -10.07, -4.451], [-3.79, -10.069, -4.451], [-8.825, -12.591, -4.453], [-6.282, -12.594, -4.452], [-7.553, -12.589, -3.561], [-7.553, -10.071, -3.561], [-5.035, -12.589, -3.561], [-5.035, -10.071, -3.561], [-5.035, -7.553, -3.561], [-2.518, -7.553, -3.561], [-7.553, -11.33, -2.67], [-7.553, -8.812, -2.67], [-5.035, -11.33, -2.67], [-5.035, -8.812, -2.67], [-7.553, -13.848, -2.67], [-5.035, -13.848, -2.67], [-6.294, -13.848, -1.78], [-6.294, -11.33, -1.78], [-8.812, -13.848, -1.78], [-8.812, -11.33, -1.78], [-3.777, -8.812, -1.78], [-6.294, -8.812, -1.78], [-6.294, -12.589, -0.89], [-6.294, -10.071, -0.89], [-8.812, -12.589, -0.89], [-3.777, -10.071, -0.89], [-3.777, -7.553, -0.89], [-6.294, -7.553, -0.89], [-5.035, -15.106, 0.0], [-5.035, -12.589, 0.0], [-7.553, -15.106, 0.0], [-7.553, -12.589, 0.0], [-7.553, -10.071, 0.0], [-5.035, -10.071, 0.0], [-5.035, -13.848, 0.89], [-5.035, -11.33, 0.89], [-7.553, -13.848, 0.89], [-7.553, -11.33, 0.89], [-7.553, -8.812, 0.89], [-5.035, -8.812, 0.89], [-6.294, -8.812, 1.78], [-8.812, -13.848, 1.78], [-3.777, -8.812, 1.78], [-6.294, -13.848, 1.78], [-6.294, -11.33, 1.78], [-3.777, -11.33, 1.78], [-8.812, -15.106, 2.67], [-8.812, -12.589, 2.67], [-6.294, -15.106, 2.67], [-6.294, -12.589, 2.67], [-6.294, -10.071, 2.67], [-3.777, -10.071, 2.67], [-5.035, -10.071, 3.561], [-7.553, -15.106, 3.561], [-7.553, -10.071, 3.561], [-5.035, -15.106, 3.561], [-5.035, -12.589, 3.561], [-7.553, -12.589, 3.561], [-5.036, -8.812, 4.453], [-7.55, -13.848, 4.448], [-5.035, -11.331, 4.455], [-7.553, -11.33, 4.444], [-7.552, -8.813, 4.443], [-5.035, -13.848, 4.458], [-6.309, -8.814, 5.34], [-6.308, -11.326, 5.338], [-3.762, -8.81, 5.337], [-6.308, -13.845, 5.345], [-8.796, -13.846, 5.341], [-3.762, -11.328, 5.339], [-6.308, -12.584, 6.231], [-8.794, -12.587, 6.23], [-3.76, -10.069, 6.23], [-6.31, -10.071, 6.233], [-6.313, -7.555, 6.231], [-3.76, -7.552, 6.229], [-10.07, -15.104, 7.065], [-5.033, -12.581, 7.066], [-7.554, -10.068, 7.177], [-7.552, -12.588, 7.178], [-5.034, -10.07, 7.064], [-7.551, -15.106, 7.179], [-5.033, -13.843, 7.915], [-7.554, -8.812, 8.104], [-7.552, -11.327, 8.103], [-5.033, -11.325, 7.92], [-5.035, -8.81, 7.915], [-7.552, -13.845, 8.106], [-6.202, -8.814, 8.909], [-3.866, -11.329, 8.913], [-6.201, -13.847, 8.908], [-6.202, -11.33, 8.911], [-8.902, -13.844, 8.91], [-3.868, -8.81, 8.911], [-5.84, -12.589, 9.716], [-9.26, -15.104, 9.72], [-5.848, -15.104, 9.722], [-4.222, -12.587, 9.722], [-5.843, -10.071, 9.72], [-9.259, -10.068, 9.72], [-6.265, -12.589, 10.724], [-3.801, -7.553, 10.727], [-8.835, -15.102, 10.727], [-8.835, -12.586, 10.732], [-6.272, -10.069, 10.727], [-3.796, -10.068, 10.726], [-4.701, -8.554, 14.156], [-7.219, -13.086, 14.157], [-4.701, -11.575, 14.156], [-9.736, -14.596, 14.156], [-7.219, -10.064, 14.158], [-8.09, -8.552, 15.916], [-5.572, -13.084, 15.916], [-6.348, -14.598, 15.916], [-8.09, -14.595, 15.916], [-8.866, -13.088, 15.916], [-8.089, -11.574, 15.916], [-3.83, -10.066, 15.916], [-5.572, -10.063, 15.916], [-6.348, -8.556, 15.916], [-6.348, -11.577, 15.916], [-7.219, -10.064, 17.703], [-4.701, -8.554, 17.703], [-9.737, -14.596, 17.703], [-7.219, -13.086, 17.703], [-4.701, -11.575, 17.703], [-8.088, -8.555, 19.449], [-8.088, -14.598, 19.449], [-5.57, -13.087, 19.449], [-8.088, -11.576, 19.449], [-5.57, -10.066, 19.449], [-6.35, -8.553, 19.449], [-6.35, -14.595, 19.449], [-8.868, -13.085, 19.449], [-6.35, -11.574, 19.449], [-3.832, -10.063, 19.449], [-7.219, -10.064, 21.219], [-4.701, -8.554, 21.219], [-9.736, -14.596, 21.219], [-7.219, -13.086, 21.219], [-4.701, -11.575, 21.219], [-8.088, -8.555, 22.99], [-8.088, -14.598, 22.99], [-5.57, -13.087, 22.99], [-8.088, -11.576, 22.99], [-5.57, -10.066, 22.99], [-6.35, -8.553, 22.99], [-6.35, -14.595, 22.99], [-8.868, -13.085, 22.99], [-6.35, -11.574, 22.99], [-3.832, -10.063, 22.99], [-7.219, -10.064, 24.737], [-4.701, -8.554, 24.737], [-9.736, -14.596, 24.737], [-7.219, -13.086, 24.737], [-4.701, -11.575, 24.737]]}}], "notes_on_the_results": {"notes": ["at hole barriers under 0.59 eV the Fermi level is inside r²SCAN's own valence band, whose holes may hold the barrier up", "the search could add or remove atoms at the chemical potentials given, as if from a reservoir, and the interface energy includes what that gained; had the two crystals been their only source, with pure elements left over, the same cells would give 2.15 J/m², or less if those elements reacted in turn"]}, "run_times": ["structure search with the learned potential PET-MAD, 2 runs (209 to 267 atoms): 1,796 to 2,229 s each on 16 vCPUs (AMD EPYC).", "r²SCAN relaxation in our DFT code (209 atoms): 352 s on 16 vCPUs (AMD EPYC).", "relaxation with the learned potential PET-MAD (418 atoms): 482 s on 60 vCPUs (Intel Xeon).", "r²SCAN relaxation in our DFT code (418 atoms): 1,460 s on 60 vCPUs (Intel Xeon).", "r²SCAN single point in our DFT code (418 atoms): 499 s on 60 vCPUs (Intel Xeon)."]}